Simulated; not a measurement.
{"formula": "Er2CdS4", "space_group": "Fd-3m", "property": "an insulator's quasiparticle gap, as photoemission measures it", "method": {"name": "G₀W₀, starting from the crystal as relaxed in r²SCAN", "program": "dft", "settings": {"start": "PBE"}, "as_run": ["G₀W₀ from PBE, by the DFT code, on the structure that r²SCAN relaxed in the DFT code, with the screening's full dependence on frequency and without spin–orbit coupling or phonons."], "by_quantity": ["band gap, least direct gap: G₀W₀ from PBE"], "in_general": "One step of many-body perturbation theory corrects a starting functional's band edges for screened exchange and correlation. Excitons, phonons and spin–orbit coupling, which usually lower absorption edges, are left out. Started from r²SCAN it averaged 0.1 eV above 24 simple solids' measured gaps, and started from HSE06 0.3, scattering by 0.2. From r²SCAN, shallow filled d levels left gaps too narrow, by 1.4 eV in CuCl and 0.5 in ZnO, probably partly because our basis is incomplete. The DFT code calculates the quasiparticle levels. Our own scripts extrapolate them in plane waves and k-points, interpolate the corrections onto the crystal's denser bands, and for heavy atoms may estimate spin–orbit coupling from its effect in r²SCAN.", "caveats": ["One step of GW depends on its start. From PBE it usually leaves gaps too narrow, most with shallow filled d levels, or where it more than doubles PBE's gap.", "Our PAW files hold the 4f electrons of Er in the core, as those of a trivalent ion, so its 4f moments and levels are left out unless a method treats that shell by name."]}, "notes": ["G₀W₀ from PBE, by the DFT code, on the structure that r²SCAN relaxed in the DFT code, with the screening's full dependence on frequency and without spin–orbit coupling or phonons.", "The 4f electrons of Er are held in the core, so this is the gap between the other bands, and any 4f level inside it is missed. There is no harder PAW file with that core, so every run has the usual one for Er."], "structure": {"origin_choice": 2, "cell": {"a": 11.155}, "sites": [["Er", "16c", 0, 0, 0], ["Cd", "8b", 0.375, 0.375, 0.375], ["S", "32e", 0.2425, 0.2425, 0.2425]], "relaxed_in": "r²SCAN", "starting_structure": "a measured one from the Crystallography Open Database"}, "values": {"band_gap_by_G₀W₀_from_PBE_in_eV": 2.42, "least_direct_gap_by_G₀W₀_from_PBE_in_eV": 2.42, "excess_of_the_least_direct_gap_over_the_band_gap_by_G₀W₀_from_PBE_in_eV": 0}, "notes_on_the_results": {"notes": ["Band gap by G₀W₀: 2.42 eV, direct, at Γ.", "In PBE, G₀W₀'s two edge states lie 1.13 eV apart. With bare exact exchange in place of PBE's exchange and correlation they would lie 8.0 eV apart, so screening takes back 5.6 eV. The quasiparticles' weights Z are 0.76 at the top and 0.80 at the bottom.", "Convergence: 27 k-points, with the screening and the empty bands cut off at 100 eV, give an unconverged 2.20 eV. Extrapolating the mesh, from 16 and 27 points, changes that by +0.03 eV. Extrapolating the basis, by runs with harder PAW files and cutoffs of up to 260 eV on a coarser mesh, and by a remainder that is fitted to higher cutoffs in small cells, changes it by +0.19 eV. The numerical error is about ±0.06 eV, mostly from the basis."], "on_the_method": {"caveats": ["The numerical error is about ±0.06 eV, mostly from the basis."], "uncertainty_of_the_calculation": {"band gap": "0.06 eV"}}}, "run_times": {"this_calculation": ["G₀W₀@PBE quasiparticle energies with their ground state, 6 runs (14 atoms): from 46 s (1 k-point, 854 bands, 100 eV screening cutoff) to 21 min (3×3×3 k-mesh, 854 bands, 100 eV screening cutoff) on 4 vCPUs (Intel Xeon), summing to 43 min.", "G₀W₀@PBE quasiparticle energies with their ground state (14 atoms, 1 k-point, 3,369 bands, 260 eV screening cutoff): 2.2 min on 16 vCPUs (AMD EPYC).", "r²SCAN single point with band energies (14 atoms, 3×3×3 k-mesh, bands at 4 k-points): 26 s on 4 vCPUs (Intel Xeon).", "Together these used 3.5 vCPU-hours."]}}